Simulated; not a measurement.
{"formula": "BaHgSe2", "space_group": "Pmc2_1", "property": "an insulator's gap by GW with its levels iterated, and r²SCAN's screening held", "method": {"name": "evGW₀, starting from the crystal as relaxed in r²SCAN+rVV10", "program": "VASP 6.6.1; our DFT code", "as_run": ["evGW₀, by VASP on top of our DFT code's G₀W₀, on the structure that r²SCAN+rVV10 relaxed in our DFT code, without spin–orbit coupling or phonons. The levels in G are iterated, while the orbitals and the screening stay r²SCAN's."], "by_quantity": ["band gap, least direct gap: evGW₀"], "in_general": "The quasiparticle levels are put back into the Green's function until they reproduce themselves, while the orbitals and the screening stay r²SCAN's. That suits s and p semiconductors, and fails where r²SCAN's bands are poor. Spin–orbit coupling and phonons are left out. On nine simple solids it missed measured gaps, with phonons' effect removed, by 0.1 eV on average and 0.4 at worst. Our DFT code calculates the first step and VASP the further cycles. Our own scripts extrapolate the first step in plane waves and k-points, add the cycles' change, and interpolate onto denser bands."}, "notes": ["evGW₀, by VASP on top of our DFT code's G₀W₀, on the structure that r²SCAN+rVV10 relaxed in our DFT code, without spin–orbit coupling or phonons. The levels in G are iterated, while the orbitals and the screening stay r²SCAN's."], "structure": {"cell": {"a": 4.374, "b": 14.906, "c": 7.608}, "sites": [["Ba", "2a", 0, 0.1012, 0], ["Ba", "2a", 0, 0.3916, 0.3201], ["Hg", "2b", 0.5, 0.1433, 0.5066], ["Hg", "2b", 0.5, 0.3515, 0.8395], ["Se", "2a", 0, 0.2263, 0.621], ["Se", "2b", 0.5, 0.0164, 0.2755], ["Se", "2b", 0.5, 0.2603, 0.1116], ["Se", "2b", 0.5, 0.4701, 0.6113]], "relaxed_in": "r²SCAN+rVV10", "starting_structure": "a measured one from the Crystallography Open Database"}, "values": {"band_gap_by_evGW₀_in_eV": 1.99, "least_direct_gap_by_evGW₀_in_eV": 2.03}, "notes_on_the_results": {"notes": ["Band gap by evGW₀: 1.99 eV, indirect, from Γ to the zone-boundary point k = (0, 0.5, 0). At their nearest, the two edges' k-points lie 0.21 Å⁻¹ apart. The least direct gap is 2.03 eV, at the zone-boundary point k = (0, 0.5, 0). Here k is in the reciprocal axes of the conventional cell.", "Between the two edge states r²SCAN gives a gap of 1.16 eV, one step of GW from it gives 1.87 and evGW₀ gives 1.99.", "One step keeps only the share Z of the correction, 0.76 at the top and 0.78 at the bottom, and iterating the levels restores part of the rest.", "Convergence: the first step is our DFT code's, extrapolated in its k-mesh and basis, with a remainder that is fitted to higher cutoffs in small cells. What the cycles add to it is VASP's, on 4 k-points with the screening cut off at 100 eV. The numerical error is about ±0.09 eV, its largest part from the first step's extrapolations.", "Spin–orbit coupling narrows r²SCAN's gap by 0.08 eV, which isn't included."], "on_the_method": {"caveats": ["The numerical error is about ±0.09 eV, its largest part from the first step's extrapolations."], "uncertainty_of_the_calculation": {"band gap": "0.09 eV"}}}, "run_times": {"this_calculation": ["Our DFT code, G₀W₀@r²SCAN quasiparticle energies with their ground state, 3 runs (16 atoms): from 33 s (2 k-points, 1,251 bands, 100 eV screening cutoff) to 3.4 min (6 k-points, 1,251 bands, 100 eV screening cutoff) on 4 vCPUs, summing to 5.1 min.", "Our DFT code, G₀W₀@r²SCAN quasiparticle energies with their ground state, 2 runs (16 atoms): 62 s (2 k-points, 2,512 bands, 165 eV screening cutoff) and 2.8 min (18 k-points, 1,251 bands, 100 eV screening cutoff) on 16 vCPUs (Intel Xeon).", "Our DFT code, G₀W₀@r²SCAN quasiparticle energies with their ground state (16 atoms, 2 k-points, 4,847 bands, 260 eV screening cutoff): 55 s on 60 vCPUs (AMD EPYC).", "Our DFT code, r²SCAN+rVV10 single point with band energies, 2 runs (16 atoms, 24 k-points): 14 s (bands at 1 k-point) and 18 s (bands at 7 k-points) on 4 vCPUs (AMD EPYC).", "Our DFT code, r²SCAN single point, 2 runs (16 atoms): 19 s (24 k-points) and 53 s (80 k-points) on 4 vCPUs (AMD EPYC).", "Our DFT code, r²SCAN single point with band energies (16 atoms, 24 k-points, bands at 44 k-points): 22 s on 16 vCPUs (Intel Xeon).", "Our DFT code, r²SCAN single point with band energies, 3 runs (16 atoms, 24 k-points): from 17 s (bands at 2 k-points) to 26 s (bands at 8 k-points) on 4 vCPUs (AMD EPYC), summing to 65 s.", "Our DFT code, r²SCAN+SOC single point with band energies (16 atoms, 24 k-points, with a search for the band edges over many further k-points): 49 s on 16 vCPUs (Intel Xeon)."]}}